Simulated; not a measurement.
{"fragment": "Al(CH3CH(CH2)CH3)2Br", "formula": "AlC8H18Br", "abbreviations": {"CH3CH(CH2)CH3": "isobutyl, C4H9"}, "face": "D0₂₃-ZrAl₃(110)", "about": "Part of a network of reactions for the thermal atomic layer deposition of ZrAl3 on itself. The slab was cut from the crystal at rev-vdW-DF2's lattice (a = 4.007, c = 17.296 Å), and is 8.6 Å thick, with its lowest 57% of atoms held and Al outermost. In rev-vdW-DF2 it had the lowest surface energy of 26 endings of 5 low-index faces that aren't polar, each in its smallest cell, at chemical potentials midway between those of the film's equilibria with its two neighbouring solids. In rev-vdW-DF2's tests of this slab with Cl, CO and an adatom, a finer k-mesh than the energies' moved an energy of adsorption by up to 0.03 eV (1.9%), a wider cell (where the site was the same) by 0.01 eV (0.7%), and more held layers by 0.05 eV (3.6%), where the percentages are of those energies' mean size. The film is taken to be this form of the crystal, though it may grow in another, or be amorphous.", "method": "Plane-wave PAW DFT. rev-vdW-DF2 made the structures and vibrations, from starts that learned potentials proposed, and r²SCAN+rVV10, optB88-vdW and RPBE are single points on those structures. optB88-vdW is close kin to rev-vdW-DF2, so their agreement shows little, and RPBE has no dispersion, so it binds large fragments too weakly. A star marks what is adsorbed. Each fragment is alone in its cell on a clean face, where a film that grows is crowded and rough. Energies are electronic, with no zero-point energy unless they say so. The slab is Al110Zr30, with its lowest 80 atoms held, in a cell of 2.45 nm² by 27.5 Å, with a dipole correction. Its k-mesh is 2×2 shifted for structures and 2×2 shifted for energies, which are extrapolated from a Gaussian smearing of 0.2 eV. Each energy had a search for lower electronic states. rev-vdW-DF2's also tested for a magnet, and the other methods have spin only where it found one. Free molecules and solids were relaxed in rev-vdW-DF2 too, in cells and meshes of their own, and each method has one cutoff for them and the slab. Atoms count as bonded within 1.22 times the sum of their covalent radii plus 0.1 Å, and hollows of different stacking aren't told apart. Wavenumbers are with the slab held still, so by the reduced mass the stretch of a bond to one of its atoms is too low, by up to about half where that atom is much the lighter.", "search": "The learned potential PET-MAD relaxed 112 starts, which were made by docking it at random sites. It then tried 96 changes to the lowest. Another learned potential relaxed 144 more starts. DFT relaxed 4 of the proposed structures.", "known_errors": ["Against 9 binding energies of H, O and small molecules on Ru, Rh and Ir, derived from measurements, the mean absolute error was 0.33 eV (29% of the mean size) in rev-vdW-DF2, 0.49 (43%) in r²SCAN+rVV10, 0.33 (29%) in optB88-vdW and 0.29 (25%) in RPBE. In rev-vdW-DF2, all of them were too strong. RPBE's error is mostly that of NH₃ and two alkanes, which it binds too weakly or not at all. In rev-vdW-DF2, 7 differences between them of over 0.2 eV (0.61 on average) were 25% off, and 100% had the right sign. So rev-vdW-DF2 missed our pass mark (0.2 eV and 25%, with differences under 50% off and 85% right in sign). Trends between faces are barely tested. No measured case had a halogen, a precursor or a large ligand, or was on Mo or a compound.", "In all 26 whole reactions that were checked against tabulated enthalpies (of metal halides, carbonyls and RuO₄), all four methods put the way from the gaseous precursor to the film too far uphill, by a mean 1.6 to 1.9 eV a molecule (47% to 57% of the mean size). Their spread doesn't show this error, and how it's shared among the steps is unknown.", "A random 75 early fragments were searched again, about three times as hard and from another seed. In rev-vdW-DF2 that found a state over 0.1 eV lower (3% of a mean formation energy) in 6 of them, by at most 0.8 eV. The larger ones among them had had about 50 to 65 starts on PET-MAD, where later ones have 112."], "first_starts_that_became_something_else_on_PET-MAD": {"Al(CH3CH(CH2)CH3)Br* + CH3CH(CH2)CH3*": 12, "Al(CH3CH(CH2)CH3)2* + Br*": 4, "Al(CH3CH(CH2)CH3)* + CH3CH(CH2)CH3* + Br*": 1}, "adsorption_energy_eV": {"reaction": "Al(CH3CH(CH2)CH3)2Br(g) → Al(CH3CH(CH2)CH3)2Br*", "rev-vdW-DF2": -1.73, "r²SCAN+rVV10": -1.84, "optB88-vdW": -1.75, "RPBE": -0.21, "range": "1.63 eV, 118% of their mean size (0.11 eV without RPBE)", "signs": "agree"}, "formation_energy_eV": {"reaction": "Al(solid) + HBr(g) + 8 CH4(g) → Al(CH3CH(CH2)CH3)2Br* + 7.5 H2(g)", "rev-vdW-DF2": 2.27, "r²SCAN+rVV10": 2.76, "optB88-vdW": 2.02, "RPBE": 5.03, "range": "3.01 eV, 100% of their mean size (0.74 eV without RPBE)", "signs": "agree"}, "desorption": {"about": "Whole, by detailed balance with an ideal gas, assuming that every collision sticks with no barrier, on 15 sites a nm². It may react sooner. The adsorbate's atoms vibrate harmonically on a rigid slab, with imaginary modes and those under 50 cm⁻¹ raised to that, which understates the entropy of what is loosely bound.", "°C": [200, 300, 400], "rev-vdW-DF2_zero_point_change_on_adsorbing_eV": -0.01, "free_energy_of_adsorption_at_10_Pa_eV": {"rev-vdW-DF2": [-0.25, 0.05, 0.35], "r²SCAN+rVV10": [-0.36, -0.06, 0.24], "optB88-vdW": [-0.27, 0.03, 0.33]}, "log10_rate_constant_per_s": {"rev-vdW-DF2": [1.0, 4.1, 6.3], "r²SCAN+rVV10": [-0.1, 3.2, 5.5], "optB88-vdW": [0.8, 4.0, 6.1], "range": [1.1, 0.9, 0.8]}, "unbound_at_this_structure_or_too_weakly_bound_for_a_rate_in": ["RPBE"]}, "in_rev-vdW-DF2": {"bonded": "Al to 3 Al and 1 Zr; Br to 1 Al; C to 1 Al", "bonds_to_the_slab_Å": {"Al1–Al(s)": [2.71, 3.0, 3.1], "Al1–Zr(s)": [2.94], "Br2–Al(s)": [2.49], "C16–Al(s)": [2.31]}, "own_bonds_Å": {"Al1–Br2": 2.77, "Al1–C3": 2.0, "C3–C6": 1.54, "C6–C8": 1.53, "C6–C12": 1.53, "Al1–C16": 2.17, "C16–C19": 1.55, "C19–C21": 1.53, "C19–C25": 1.53}, "bader_charge_e": -1.02, "bader_charges_e": {"Al1": 1.37, "Br2": -0.79, "C3": -0.65, "C6": 0.07, "C8": 0.02, "C12": 0.01, "C16": -0.84, "C19": 0.09, "C21": 0.02, "C25": 0.01}, "work_function_eV": {"clean": 4.21, "with_it": 4.15}, "d_band_centre_of_the_bonded_atoms_when_clean_eV": 1.24, "largest_move_of_a_slab_atom_Å": 0.19, "wavenumbers_cm-1": "30 33 51 64 66 75 88 92 94 110 121 140 164 175 207 237 245 246 264 276 303 349 364 389 391 417 497 561 608 643 798 805 889 904 920 925 938 940 992 999 1048 1054 1139 1146 1155 1169 1179 1204 1291 1300 1302 1311 1340 1343 1352 1360 1365 1379 1423 1429 1433 1435 1445 1446 1447 1451 2791 2828 2869 2897 2901 2909 2910 2918 2921 2924 2964 2967 2980 2985 2986 2989 2993 3000", "structure_Å": "Al1 0.00 0.00 1.41; Br2 0.45 -2.54 2.42; C3 -1.34 0.31 2.87; H4 -0.82 0.27 3.85; H5 -1.97 -0.61 2.85; C6 -2.26 1.54 2.82; H7 -2.64 1.65 1.78; C8 -3.49 1.35 3.71; H9 -4.06 0.45 3.42; H10 -3.19 1.23 4.77; H11 -4.18 2.21 3.65; C12 -1.53 2.83 3.20; H13 -2.21 3.69 3.18; H14 -1.12 2.75 4.22; H15 -0.70 3.06 2.52; C16 1.75 1.06 2.14; H17 1.04 1.82 2.50; H18 2.56 1.71 1.73; C19 2.39 0.34 3.35; H20 1.63 -0.31 3.82; C21 2.82 1.37 4.40; H22 3.25 0.88 5.29; H23 3.59 2.05 3.99; H24 1.97 1.99 4.73; C25 3.58 -0.54 2.94; H26 3.28 -1.30 2.21; H27 4.00 -1.06 3.81; H28 4.38 0.08 2.51; Zr(s) -0.43 -0.20 -1.48; Al(s) -0.33 -2.67 0.07; Al(s) -0.51 2.48 -0.39; Al(s) 2.01 0.92 -0.15"}, "doubts": ["Some of these results are doubtful; see the notes after them."], "notes_on_the_results": {"doubts": ["In DFT 3 of its 4 starts didn't stay whole, and the lowest of those became Al(CH3CH(CH2)CH3)Br* + CH3CH(CH2)CH3*, so this minimum may be a high and short-lived one, whose energy is no guide to how strongly the face binds it."]}, "run_times": ["a search for a fragment's poses with the learned potential PET-MAD (168 atoms): 1,541 s on 16 vCPUs (AMD EPYC).", "relaxations with a learned potential, and not DFT (168 atoms): 45 s on one shared H100.", "rev-vdW-DF2 relaxation of a slab, 5 runs (140 to 168 atoms): 65 to 2,196 s each on 16 vCPUs (AMD EPYC, Intel Xeon).", "rev-vdW-DF2 single point on a slab, with a search for lower electronic states, 3 runs (140 to 168 atoms): 54 to 398 s each on 16 vCPUs (AMD EPYC).", "r²SCAN+rVV10 single point on a slab, with a search for lower electronic states, 2 runs (140 to 168 atoms): 318 to 375 s each on 16 vCPUs (AMD EPYC, Intel Xeon).", "optB88-vdW single point on a slab, with a search for lower electronic states, 2 runs (140 to 168 atoms): 70 to 87 s each on 16 vCPUs (AMD EPYC, Intel Xeon).", "RPBE single point on a slab, with a search for lower electronic states, 2 runs (140 to 168 atoms): 33 to 52 s each on 16 vCPUs (AMD EPYC).", "rev-vdW-DF2 force constants of an adsorbate by finite differences in the DFT code, 5 runs (168 atoms): 1,095 to 1,742 s each on 16 vCPUs (AMD EPYC)."]}